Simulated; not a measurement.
{"formula": "HoCr6Ge6", "space_group": "Amm2", "property": "relaxed structure and formation energy", "method": {"name": "r²SCAN", "program": "our DFT code", "known_error": "On magnetic metals in our tests, it missed measured formation enthalpies by 0.08 eV per atom and volumes by 2% on average. Its competing phases and elements may have used one too. Put on one zero, their energies agreed within 0.13 meV per atom in nine of ten, but about one magnetic run in fifty ended in another state."}, "notes": ["A learned potential took the relaxation's first steps, and DFT finished it. No distortion of lower symmetry was looked for, except any that an order of spins or orbitals brings, so the crystal may be unstable against one.", "The hull is built from a list of measured and predicted phases of these elements, in the same method. Most of those were relaxed by a learned potential and then loosely by DFT, which in a few left the potential's cell as it was.", "The states at the Fermi level are averaged over about 0.1 eV.", "A label such as Cr1 counts that element's sites, in the structure's order.", "Ho is calculated as trivalent, with its 4f electrons held in the core, so their moment and levels are left out. Its PAW file is pslibrary's, regenerated with an added f projector that was set by agreement with VASP.", "Holding 4f in the core leaves false steps in formation energy from one lanthanide to the next. The energy above the hull mostly cancels these steps. r²SCAN puts the magnetic metals Cr, Fe and Co too low in energy beside many of their compounds, so one that has been made can seem unstable, most of all where that element is among its competing phases. In our tests, the formation energies of CoSb, Co₂P, Zr₂Co, HfCo₂, FeGe, FeSi and Cr₃Si lay about 0.1 to 0.2 eV per atom above measured ones, but those of Pt's alloys with Cr or Fe (CrPt₃, FePt, FePt₃ and Fe₃Pt) lay about as far below. A frozen 4f shell overstates the lanthanides' contraction. In our r²SCAN tests against measured cells, insulators' volumes were typically 2% too large with Pr or Nd and 1 to 2% too small with Dy to Tm, against 0.5% too large with Y, La or Lu.", "r²SCAN can give a metal moments that are too large, or that the real one lacks, and can choose the wrong order.", "r²SCAN's large moments on Cr made several metals' volumes over 5% too large in our tests."], "caution": "Some of these results are doubtful; see the notes after them.", "structure": {"cell": {"a": 8.276, "b": 9.348, "c": 5.276}, "sites": [["Ho", "2a", 0, 0, 0], ["Cr", "4c", 0.2527, 0, 0.4789], ["Cr", "8f", 0.2505, 0.2437, 0.2613], ["Ge", "4c", 0.3466, 0, 0.9792], ["Ge", "4d", 0, 0.1619, 0.5073], ["Ge", "4e", 0.5, 0.1646, 0.5137]], "relaxed_in": "r²SCAN", "before_relaxation": {"source": "a calculated one from the Materials Project", "space_group": "P6/mmm", "cell": {"a": 5.063, "c": 8.255}, "sites": [["Ho", "1a", 0, 0, 0], ["Cr", "6i", 0.5, 0, 0.2501], ["Ge", "2c", "1/3", "2/3", 0], ["Ge", "2d", "1/3", "2/3", 0.5], ["Ge", "2e", 0, 0, 0.3462]]}}, "values": {"formation_energy_eV_per_atom": -0.194, "energy_above_hull_meV_per_atom": 9, "band_gap_eV": 0.0, "states_at_fermi_level_per_eV_per_atom": 0.32, "unenhanced_sommerfeld_coefficient_mJ_per_K2_per_mol_of_atoms": 0.75, "density_g_per_cm3": 7.43, "volume_Å3_per_atom": 15.7, "magnetic_order_without_4f_moments": "antiferromagnetic", "kind_of_order_is_decided_in_this_method": true, "net_moment_without_4f_moments_μB_per_formula_unit": 0.0, "dimensions_of_bonding": 3, "is_polar": true, "nearest_neighbours_Å": {"Ge–Ge": 2.54, "Cr–Cr": 2.55, "Cr–Ge": 2.56, "Ho–Ge": 2.87}, "neighbours": {"Ho": "8 Ge at 2.87 to 3.16 Å and 12 Cr at 3.28 to 3.45 Å", "Cr1": "4 Cr (2 at 2.55 and 2 at 2.82 Å), 6 Ge (2 at 2.57, 2 at 2.59 and 2 at 2.75 Å) and 1 Ho at 3.28 Å", "Cr2": "4 Cr (1 at 2.55, 2 at 2.64 and 1 at 2.82 Å), 6 Ge at 2.56 to 2.84 Å and 2 Ho at 3.37 and 3.41 Å [distorted icosahedron]", "Ge1": "1 Ge at 2.54 Å, 6 Cr (2 at 2.75, 2 at 2.77 and 2 at 2.84 Å) and 1 Ho at 2.87 Å", "Ge2": "6 Cr (2 at 2.56, 2 at 2.59 and 2 at 2.62 Å), 3 Ho (1 at 3.01, 1 at 3.07 and 1 at 3.16 Å) and 3 Ge (1 at 3.03 and 2 at 3.11 Å)", "Ge3": "6 Cr (4 at 2.57 and 2 at 2.59 Å) and 5 Ge (3 at 3.08 and 2 at 3.16 Å)"}, "lowest_mixture_of_other_formulas": [{"formula": "Cr5Ge3", "space_group": "I4/mcm", "share_of_atoms": 0.492, "formation_energy_eV_per_atom": -0.012, "structure_is_from": "the Materials Project"}, {"formula": "HoCr2Ge2", "space_group": "I4/mmm", "share_of_atoms": 0.385, "formation_energy_eV_per_atom": -0.514, "structure_is_by_analogy": true}, {"formula": "Ge", "share_of_atoms": 0.123}], "energy_above_that_mixture_meV_per_atom": 9}, "measured": ["Measured on HoCr6Ge6 (P6/mmm): volume 14.59 Å³/atom (diffraction)."], "notes_on_the_results": {"notes": ["One compound that might be among its lowest competing phases, Cr₁₁Ge₈ (from the Materials Project, space group Pnma, with 76 atoms in its primitive cell), went uncalculated, so the energy above the hull may be too low.", "The crystal's relaxation began in space group P6/mmm with 13 atoms in the primitive cell, and didn't keep that symmetry.", "The formation energy is relative to hcp Ho (taken without spin, though weak 5d moments would lower it by about 20 meV per atom), antiferromagnetic bcc Cr and diamond Ge.", "No other structure of this formula was found to lie lower.", "A non-collinear magnetic order, of which none was calculated, is likely to be lower."]}, "run_times": {"relaxation_and_ground_state": ["The learned potential PET-OMat, first guess at the structure, which DFT may not use (13 atoms): 7 s on 4 vCPUs (AMD EPYC).", "Our DFT code, r²SCAN single point, 13 runs (13 atoms): from 11 s (320 k-points, light settings) to 56 s (320 k-points, spin-polarised, light settings) on 4 vCPUs (AMD EPYC), summing to 5.7 min.", "Our DFT code, r²SCAN single point, 26 runs: from 14 s (13 atoms, 320 k-points, spin-polarised, light settings) to 1.9 min (26 atoms, 256 k-points, spin-polarised, light settings) on 16 vCPUs (AMD EPYC), summing to 16 min.", "Our DFT code, r²SCAN relaxation, 13 runs: from 8 s (13 atoms, 320 k-points, 5 steps) to 2.6 min (26 atoms, 120 k-points, spin-polarised, 9 steps) on 16 vCPUs (AMD EPYC), summing to 11 min.", "Our DFT code, r²SCAN single point, 2 runs (spin-polarised, light settings): 61 s (26 atoms, 160 k-points) and 3.6 min (13 atoms, 320 k-points) on 16 vCPUs (AMD EPYC).", "Our DFT code, r²SCAN single point with band energies (26 atoms, 224 k-points, bands at 135 k-points, spin-polarised): 5.7 min on 16 vCPUs (AMD EPYC).", "Together these used 10 vCPU-hours."]}}